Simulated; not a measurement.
{"formula": "RbBaPaSe4", "space_group": "I4mm", "property": "effective masses", "method": {"name": "r²SCAN+rVV10 without spin–orbit coupling or phonons, as the bare bands' conductivity masses, averaged over each edge's carriers at 300 K", "program": "The DFT code and BoltzTraP2 26.3.1"}, "notes": ["A carrier's mass is the harmonic mean over directions.", "The distance to the next band is the least at one k-point, among the states within 0.1 eV of the edge.", "Values are capped at 50 mₑ. A heavier mass is only rough, and the interpolation's noise can make it far too light.", "In reality an actinide's 5f bands are much changed by spin–orbit coupling and by correlation, which are left out, so the figures for any edge that is made of them are only a rough guide.", "Coordinates of k are in the reciprocal axes of the conventional cell.", "The remaining notes are on the crystal's structure and ground state.", "Few compounds of Pa have been made, so a missing competing phase is likelier than usual.", "The gap in r²SCAN+rVV10 is typically 20 to 30% too narrow, by our tests.", "With spin–orbit coupling a gap in r²SCAN+rVV10 is usually too narrow, so it needn't be nearer the real one than the gap without."], "caution": "Some of these results are doubtful; see the notes after them.", "structure": {"cell": {"a": 5.454, "c": 16.551}, "sites": [["Rb", "2a", 0, 0, 0], ["Ba", "2a", 0, 0, 0.2815], ["Pa", "2a", 0, 0, 0.6382], ["Se", "2a", 0, 0, 0.4761], ["Se", "2a", 0, 0, 0.8025], ["Se", "4b", 0, 0.5, 0.1472]], "relaxed_in": "r²SCAN+rVV10", "starting_structure": "a calculated one from the Alexandria database"}, "values": {"electron_mass_mₑ": 4.2, "electron_masses_by_direction_mₑ": {"in the ab plane": 2.8, "along c": "over 50"}, "electron_density_of_states_mass_mₑ": 9.7, "effective_density_of_conduction_states_at_300_K_per_cm3": 7.5e+20, "conduction_bottom_at": "zone-boundary point k = (0.5, 0.5, 0)", "distance_to_the_next_conduction_band_eV": 0.0, "hole_mass_mₑ": 0.75, "hole_masses_by_direction_mₑ": {"in the ab plane": 0.97, "along c": 0.52}, "hole_density_of_states_mass_mₑ": 1.2, "effective_density_of_valence_states_at_300_K_per_cm3": 3.4e+19, "valence_top_at": "zone-boundary point k = (0.5, 0.5, 0)", "distance_to_the_next_valence_band_eV": 0.36}, "ground_state": {"method": "r²SCAN+rVV10", "program": "dft", "energy_above_hull_meV_per_atom": 45, "magnetic_order": "none"}, "notes_on_the_results": {"notes": ["Electrons, whose edge lies at the zone-boundary point k = (0.5, 0.5, 0): 2.81 mₑ in the ab plane and 460 along c, with a harmonic mean of 4.20. Their density-of-states mass, with all bands and valleys, is 9.65 mₑ. At the edge's own wavevector, the next band lies 0.01 eV higher. Among the states within 0.1 eV of the edge, that vertical distance falls to zero.", "HSE06 puts the conduction bottom at Γ, so the electrons' masses may differ from these."], "on_the_method": {"known_error": "We have no test on bands as narrow as its electrons', whose masses depend strongly on the functional, and whose real carriers often hop as small polarons."}}, "run_times": {"this_property": ["r²SCAN+rVV10 single point with band energies, 3 runs (7 atoms, 36 k-points): from 14 s (bands at 30 k-points) to 17 s (bands at 39 k-points) on 4 vCPUs (Intel Xeon), summing to 47 s.", "r²SCAN+rVV10 single point with band energies, 4 runs (7 atoms, 36 k-points): from 8 s (bands at 202 k-points) to 55 s (bands at 320 k-points) on 16 vCPUs, summing to 88 s.", "BoltzTraP2, band interpolation and Boltzmann transport (7 atoms, 6 bands, 416 irreducible k-points): 16 s on 4 vCPUs (AMD EPYC).", "Together these used 28 vCPU-minutes."]}}